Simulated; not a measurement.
{"formula": "Ag3BiS3", "space_group": "R3c", "property": "band gap under pressure", "method": {"name": "r²SCAN, from cells of slightly less and more volume with the shape and atoms relaxed, at 0 K", "program": "dft", "known_error": "In our tests of r²SCAN on nine mostly stiff crystals without moments, the gap's dE/d ln V was on average 1.0 eV from the measured one and its dE/dP 7 meV per GPa, though a soft crystal's error per GPa can be many times that."}, "notes": ["The slopes leave out spin–orbit coupling, which can change them.", "The remaining notes are on the crystal's structure and ground state.", "r²SCAN puts Cu's and Ag's filled d levels too high, so such a compound's gap is typically 0.6 to 1.1 eV too narrow, and can close.", "With spin–orbit coupling a gap in r²SCAN is usually too narrow, so it needn't be nearer the real one than the gap without."], "caution": "The crystal's structure or ground state is in some doubt; see the notes after the results.", "values": {"gap_slope_with_pressure_meV_per_GPa": -106, "gap_slope_with_log_volume_eV": 3.23, "least_direct_gap_slope_with_log_volume_eV": 2.49, "hydrostatic_bulk_modulus_GPa": 30.5}, "structure": {"cell": {"a": 11.272, "c": 8.706}, "sites": [["Ag", "18b", 0.0329, 0.4004, 0], ["Bi", "6a", 0, 0, 0.1533], ["S", "18b", 0.2253, 0.1202, 0.4959]], "relaxed_in": "r²SCAN", "starting_structure": "a calculated one, made by putting other elements into a structure from the Materials Project or the Crystallography Open Database and relaxing it with the learned potential PET-OMat"}, "ground_state": {"method": "r²SCAN", "program": "dft", "energy_above_hull_meV_per_atom": 16, "band_gap_eV": 1.12, "band_gap_with_spin_orbit_eV": 0.78, "magnetic_order": "none"}, "notes_on_the_results": {"notes": ["With 2% less and more volume (steps of 0.02 in ln V), and the shape and atoms relaxed, the pressure changes by +0.65 and −0.57 GPa, which is a bulk modulus of 30.5 GPa. Each 1% of volume changes a by 0.13% and c by 0.73%.", "The r²SCAN gap changes by −66 meV when squeezed and by +64 meV when stretched, so dE/d ln V is 3.23 eV and dE/dP is −106.0 meV per GPa.", "The least direct gap changes by −50 meV when squeezed and by +49 meV when stretched, so its dE/d ln V is 2.49 eV and its dE/dP is −81.6 meV per GPa.", "The remaining notes are on the crystal's structure and ground state.", "The crystal's relaxation moved far from the starting structure.", "Another structure of this formula, one built by analogy with a form of Ag₃SbS₃, in space group P2_1/c, lies 11 meV per atom below the crystal."]}, "run_times": {"this_property": ["r²SCAN relaxation in a fixed cell, 7 runs (14 atoms, 175 k-points): from 8 s (1 step) to 26 s (5 steps) on 16 vCPUs (AMD EPYC), summing to 2.2 min.", "r²SCAN single point with band energies, 3 runs (14 atoms, 28 k-points, bands at 15 k-points): 10 to 15 s each on 4 vCPUs (AMD EPYC), summing to 36 s.", "Together these used 37 vCPU-minutes."]}}